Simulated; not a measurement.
{"formula": "SrAl2O4", "space_group": "P2_1", "property": "elastic stiffness", "method": {"name": "r²SCAN, from the stresses under strains of about 1% with the atoms relaxed, at 0 K", "program": "dft", "known_error": "In our tests of r²SCAN on semiconductors and insulators without moments, the bulk modulus was typically 6% from the measured one (167 crystals), and the shear modulus 4%, mostly too high (57)."}, "notes": ["The constants are the independent ones, in Voigt's notation, with x along a and y in the plane of a and b.", "The first three moduli are a polycrystal's, as Hill's means of Reuss's and Voigt's bounds, and they give the sound speeds and the Debye temperature. The hydrostatic bulk modulus is a single crystal's, in the limit of zero pressure. The minimum conductivity is Cahill's estimate of what vibrations alone would carry in the same solid fully disordered, at high temperature, and isn't the crystal's.", "An elastically stable crystal can still have unstable vibrations.", "The remaining notes are on the crystal's structure and ground state.", "The gap in r²SCAN is typically 20 to 30% too narrow, by our tests."], "values": {"bulk_modulus_GPa": 86.5, "shear_modulus_GPa": 48.9, "young_modulus_GPa": 123, "poisson_ratio": 0.26, "elastically_stable": true, "elastic_constants_GPa": {"C11": 168, "C12": 72.9, "C13": 56.2, "C22": 145, "C23": 41.5, "C33": 135, "C44": 53.1, "C55": 60.3, "C66": 42.3, "C15": 7.8, "C25": -5.0, "C35": -0.4, "C46": 2.7}, "density_g_per_cm3": 3.56, "hydrostatic_bulk_modulus_GPa": 85.2, "bulk_modulus_bounds_GPa": [85.2, 87.8], "shear_modulus_bounds_GPa": [48.1, 49.7], "universal_anisotropy_index": 0.2, "bulk_over_shear_modulus": 1.77, "young_moduli_along_x_y_z_GPa": [120, 110, 114], "linear_compressibilities_along_x_y_z_per_TPa": [2.41, 4.21, 5.1], "longitudinal_sound_speed_km_per_s": 6.53, "transverse_sound_speed_km_per_s": 3.7, "mean_sound_speed_km_per_s": 4.12, "debye_temperature_K": 513, "minimum_lattice_thermal_conductivity_W_per_m_K": 1.4}, "structure": {"cell": {"a": 5.163, "b": 8.809, "c": 8.446, "beta": 93.5}, "sites": [["Sr", "2a", 0.1991, 0, 0.0302], ["Sr", "2a", 0.2515, 0.993, 0.4898], ["Al", "2a", 0.2001, 0.3229, 0.3199], ["Al", "2a", 0.2224, 0.3247, 0.7081], ["Al", "2a", 0.2711, 0.6547, 0.2001], ["Al", "2a", 0.2882, 0.6619, 0.8099], ["O", "2a", 0.0626, 0.1983, 0.8284], ["O", "2a", 0.0977, 0.8275, 0.7941], ["O", "2a", 0.1015, 0.5092, 0.7323], ["O", "2a", 0.1182, 0.275, 0.513], ["O", "2a", 0.344, 0.5027, 0.3283], ["O", "2a", 0.3537, 0.6064, 0.0082], ["O", "2a", 0.4085, 0.1769, 0.2686], ["O", "2a", 0.4367, 0.8218, 0.264]], "relaxed_in": "r²SCAN", "starting_structure": "a measured one from the Crystallography Open Database"}, "ground_state": {"method": "r²SCAN", "program": "dft", "energy_above_hull_meV_per_atom": 0, "magnetic_order": "none"}, "run_times": {"this_property": ["r²SCAN relaxation in a fixed cell for the elastic constants, 9 runs (28 atoms, 54 k-points): from 63 s to 2.3 min (both of those: 5 steps) on 16 vCPUs, summing to 14 min."]}}